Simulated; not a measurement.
{"formula": "Co2SeS", "space_group": "P2", "property": "plasma frequency and Fermi velocity", "method": {"name": "r²SCAN+rVV10", "program": "The DFT code and BoltzTraP2 26.3.1", "known_error": "In our tests on 28 metals, its plasma frequencies missed the measured ones by 13% in the median and were mostly too high, most of all in the magnets Fe and FeSn, at 1.7 and 2.6 times the measured."}, "notes": ["BoltzTraP2 interpolated the bands from 846 irreducible k-points. The sums over the Fermi surface are at 300 K, without spin–orbit coupling. The plasma frequency is Drude's, unscreened. All electrons are taken to have one mean free path λ, which isn't calculated. Correlations that make electrons heavier are left out.", "These are the figures of the magnetic order that is given, and can change much with that order.", "The remaining notes are on the crystal's structure and ground state.", "Without a U, r²SCAN+rVV10 can turn an insulating sulfide or selenide with moments into a metal, as r²SCAN did GaV₄S₈ in our tests, though most such metals had no gap in HSE06 either.", "r²SCAN+rVV10 can give a metal moments that are too large, or that the real one lacks, and can choose the wrong order.", "r²SCAN puts the magnetic metals Cr, Fe and Co too low in energy beside many of their compounds, so this crystal's energy above the hull may be too high."], "values": {"plasma_frequency_eV": 1.86, "rms_fermi_velocity_1e5_m_per_s": 2.25, "resistivity_times_mean_free_path_1e-16_ohm_m2": 32.9, "lowest_plasma_frequency_eV": 1.35, "highest_plasma_frequency_eV": 2.21, "resistivity_times_mean_free_path_along_best_axis_1e-16_ohm_m2": 23.6, "resistivity_times_mean_free_path_along_worst_axis_1e-16_ohm_m2": 63.0}, "structure": {"cell": {"a": 3.591, "b": 5.172, "c": 3.772, "beta": 90.3}, "sites": [["Co", "1a", 0, 0, 0], ["Co", "1d", 0.5, 0.0337, 0.5], ["Se", "1b", 0, 0.7337, 0.5], ["S", "1c", 0.5, 0.2551, 0]], "relaxed_in": "r²SCAN+rVV10", "starting_structure": "a calculated one from the Alexandria database"}, "ground_state": {"method": "r²SCAN+rVV10", "program": "dft", "energy_above_hull_meV_per_atom": 126, "magnetic_order": "antiferromagnetic"}, "notes_on_the_results": {"notes": ["The plasma frequency is 2.21 eV at 15° from the normal to the ab plane, 1.93 at 15° from a and 1.35 along b, with a root mean square of 1.86. On their own k-mesh, these sums have 0.46 states per eV and atom at the Fermi level.", "The resistivity times λ is 23.6 × 10⁻¹⁶ Ω m² at 16° from the normal to the ab plane, 30.4 at 16° from a and 63.0 along b, with a harmonic mean of 32.9.", "The remaining notes are on the crystal's structure and ground state.", "The crystal's structure is within 0.1 Å of space group Pmm2.", "The crystal's relaxation began in space group Amm2 with 4 atoms in the primitive cell, and didn't keep that symmetry."]}, "run_times": {"this_property": ["r²SCAN+rVV10 single point with band energies, 3 runs (8 atoms, 720 k-points, spin-polarised): from 58 s (bands at 325 k-points) to 73 s (bands at 846 k-points) on 16 vCPUs (Intel Xeon), summing to 3.3 min.", "BoltzTraP2, band interpolation and Boltzmann transport, 2 runs (8 atoms, 8 bands): 4 s (325 irreducible k-points) and 6 s (846 irreducible k-points) on 4 vCPUs (Intel Xeon).", "Together these used 53 vCPU-minutes."]}}